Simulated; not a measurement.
{"property": "energy of a planar fault", "host": "AlSb", "host_structure": "zinc-blende", "fault": "intrinsic stacking fault on (1 1 1)", "condition": "−2% of biaxial strain", "series": ["The intrinsic stacking fault on (1 1 1) in zinc-blende AlSb, by biaxial strain"], "definition": "The energy is the excess over the perfect crystal, for each unit of the fault's area. The strain lies in the fault's plane, and the crystal is free along the normal.", "method": "r²SCAN, with plane waves and PAW, in a periodic cell of 28 atoms with no vacuum, and one fault in its 50 Å. The stacking defines the structure, so none was searched for. The atoms and the cell relaxed along the normal, keeping the threefold symmetry. The plane waves faded out smoothly about a cutoff of 300 eV, with Gaussian smearing of 0.01 eV, and energies are taken to zero width. It was relaxed on 6×6×1 k-points, and its energy is on 11×11×1. The DFT code's search for lower electronic states ran on each final structure, and included magnetic ones. HSE06, PBEsol and LDA repeated it as single points on r²SCAN's structures, at 300, 300 and 300 eV. The structures were scaled by 0.997 for PBEsol and 0.989 for LDA, which brings the pure host to that functional's own volume. HSE06 took the coarser mesh, and its energies add r²SCAN's change from that to the finer one. TASK gave band edges alone. There is no spin–orbit coupling, and no vibration or temperature. Neighbours are listed out to 3.26 Å, or to 1.22 times the nearest one's distance if that is more.", "known_errors": "Against measured intrinsic, I2 and single Shockley faults in 20 semiconductors, the median error was 10% (6 mJ/m²) in r²SCAN, 11% in HSE06, 18% in PBEsol and 29% in LDA. r²SCAN missed by a factor of 1.7 to 4.6 in ZnO, where it was low, and in GaN, InN, BeO, ZnS and ZnSe, where it was high. Other stackings' energies weren't checked. Cells half as long again moved 14 faults' energies by 1.2 mJ/m² (0.5%) on average, and at most by 9 (2.5%). The effect of strain or of carriers hasn't been checked against measurements.", "fault_energy_mJ_per_m2": {"r2SCAN": 18.9, "HSE06": 18.1, "PBEsol": 12.6, "LDA": 13.0}, "agreement": "The methods agree on the sign. They span 6.3, or 40% of their mean size.", "band_edges": {"about": "These are one-electron levels of the repeated cell, with no exciton. Each shift is from the perfect crystal's edge, aligned by the atoms' potentials midway between faults, and a narrowing over the gap means that the bands overlap. r²SCAN looked for the edges at the crystal's valleys and along lines of the plane's zone, and the other functionals took its best k-points, which are in the cell's first two reciprocal vectors. A share is a level's within 4 Å of a fault's middle, where 14% of the atoms lie. A level that the fault binds weakly or repels depends on the faults' spacing, and on the field that their steps of potential leave between them. A shift away from the gap comes from the repetition, and a lone fault has none. Against 12 measured falls of an exciton's energy at stacking faults, HSE06's narrowing had a median error of 23% (0.03 eV). It was within 15% for six of seven faults in 4H-SiC and 78% too large for the (4,1) fault, and 31 to 52% too small in GaN, ZnO and GaAs. Other boundaries' levels weren't checked. Cells half as long again moved five narrowings by 0.02 eV (14%) on average, and more than doubled 3C-SiC's, which is polar.", "HSE06": {"perfect_gap_eV": 1.582, "narrowing_eV": 0.006, "last_filled_level": {"shift_eV": 0.026, "share_near_a_fault": 0.35, "k_in_the_plane": [0.0, 0.0]}, "first_empty_level": {"shift_eV": 0.02, "share_near_a_fault": 0.13, "k_in_the_plane": [0.5, 0.5]}}, "r2SCAN": {"perfect_gap_eV": 1.313, "narrowing_eV": 0.001, "last_filled_level": {"shift_eV": 0.023, "share_near_a_fault": 0.34, "k_in_the_plane": [0.0, 0.0]}, "first_empty_level": {"shift_eV": 0.022, "share_near_a_fault": 0.12, "k_in_the_plane": [0.5, 0.5]}}, "TASK": {"perfect_gap_eV": 1.937, "narrowing_eV": -0.011, "last_filled_level": {"shift_eV": 0.02, "share_near_a_fault": 0.31, "k_in_the_plane": [0.0, 0.0]}, "first_empty_level": {"shift_eV": 0.03, "share_near_a_fault": 0.08, "k_in_the_plane": [0.5, 0.5]}}, "agreement_on_the_narrowing": "A method is within 0.01 of zero, so the sign is unsure. They span 0.017, or 283% of their mean size."}, "rise_in_an_electron's_potential_energy_across_the_fault_towards_the_cation_face_eV": {"r2SCAN": -0.001, "HSE06": 0.001, "PBEsol": 0.001, "LDA": 0.0}, "at_the_fault_r2SCAN": {"energy_for_each_cell_of_the_plane_meV": 18.7, "area_of_that_cell_ang2": 15.87, "on_the_coarser_mesh_mJ_per_m2": 19.3, "expansion_along_the_normal_ang": 0.019, "layers_by_cubic_or_hexagonal_stacking": "cccccchhcccccc", "nearest_inequivalent_atoms": [{"element": "Sb", "height_ang": -4.09, "stacking": "cubic", "neighbours_ang": "3 Al at 2.644, 1 Al at 2.669", "bader_charge_e": -1.87}, {"element": "Al", "height_ang": -3.15, "stacking": "hexagonal", "neighbours_ang": "3 Sb at 2.644, 1 Sb at 2.678", "bader_charge_e": 1.87}, {"element": "Sb", "height_ang": -0.47, "stacking": "hexagonal", "neighbours_ang": "3 Al at 2.644, 1 Al at 2.678", "bader_charge_e": -1.87}, {"element": "Al", "height_ang": 0.47, "stacking": "hexagonal", "neighbours_ang": "3 Sb at 2.644, 1 Sb at 2.678", "bader_charge_e": 1.87}, {"element": "Sb", "height_ang": 3.15, "stacking": "hexagonal", "neighbours_ang": "3 Al at 2.643, 1 Al at 2.678", "bader_charge_e": -1.87}, {"element": "Al", "height_ang": 4.08, "stacking": "cubic", "neighbours_ang": "3 Sb at 2.643, 1 Sb at 2.669", "bader_charge_e": 1.87}]}, "perfect_crystal_r2SCAN": {"space_group": "F-43m (216)", "unstrained_cell_to_which_the_indices_refer": {"a_ang": 6.178, "b_ang": 6.178, "c_ang": 6.178, "alpha": 90.0, "beta": 90.0, "gamma": 90.0}, "bulk_modulus_at_fixed_shape_and_sites_GPa": 56, "unstrained_gap_eV": 1.5, "stress_xx_yy_zz_GPa_tension_positive": [-2.6, -2.6, 0.0], "atoms": [{"element": "Sb", "neighbours_ang": "3 Al at 2.642, 1 Al at 2.670", "bader_charge_e": -1.87}, {"element": "Al", "neighbours_ang": "3 Sb at 2.642, 1 Sb at 2.670", "bader_charge_e": 1.87}]}, "structure_r2SCAN": {"space_group": "P3m1 (156)", "cell_ang": [[4.281, 0.0, 0.0], [2.141, 3.707, 0.0], [0.0, 0.0, 50.482]], "atoms_ang": ["Al 0.000 0.000 -0.010", "Sb 0.000 0.000 2.660", "Al 4.281 2.472 3.594", "Sb 4.281 2.472 6.264", "Al 2.141 1.236 7.198", "Sb 2.141 1.236 9.868", "Al 0.000 0.000 10.802", "Sb 0.000 0.000 13.472", "Al 4.281 2.472 14.407", "Sb 4.281 2.472 17.077", "Al 2.141 1.236 18.011", "Sb 2.141 1.236 20.680", "Al 0.000 0.000 21.618", "Sb 0.000 0.000 24.296", "Al 2.141 1.236 25.235", "Sb 2.141 1.236 27.913", "Al 0.000 0.000 28.848", "Sb 0.000 0.000 31.517", "Al 4.281 2.472 32.451", "Sb 4.281 2.472 35.121", "Al 2.141 1.236 36.055", "Sb 2.141 1.236 38.725", "Al 0.000 0.000 39.659", "Sb 0.000 0.000 42.329", "Al 4.281 2.472 43.263", "Sb 4.281 2.472 45.933", "Al 2.141 1.236 46.867", "Sb 2.141 1.236 49.537"]}, "run_times": ["r²SCAN relaxation of the perfect crystal, in the DFT code (2 atoms): 8 s on 8 vCPUs (AMD EPYC).", "r²SCAN relaxation of a fault, with single points of it and of the perfect crystal, in the DFT code (28 atoms): 132 s on 16 vCPUs (Intel Xeon 6975P-C).", "HSE06 single points on r²SCAN's structures, in the DFT code (28 atoms): 423 s on 16 vCPUs (AMD EPYC 9755).", "PBEsol search for the perfect crystal's volume, in the DFT code (2 atoms): 4 s on 8 vCPUs (AMD EPYC).", "PBEsol single points on r²SCAN's structures, in the DFT code (28 atoms): 28 s on 16 vCPUs (AMD EPYC 9R45).", "LDA search for the perfect crystal's volume, in the DFT code (2 atoms): 4 s on 8 vCPUs (AMD EPYC).", "LDA single points on r²SCAN's structures, in the DFT code (28 atoms): 118 s on 16 vCPUs (Intel Xeon Platinum 8375C).", "TASK single points on r²SCAN's structures, in the DFT code (28 atoms): 136 s on 16 vCPUs (Intel Xeon 6975P-C)."]}